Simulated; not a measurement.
{"formula": "Y6CSe2S3", "space_group": "C2/m", "property": "electric field gradients and quadrupole couplings", "method": {"name": "r²SCAN", "program": "dft", "known_error": "In our tests on 74 crystals, 83 quadrupole couplings of various elements lay typically 10% from the measured ones, and within 25% four times in five, though small ones can be far off."}, "notes": ["The gradients are for atoms at rest. Vzz is the tensor's principal value of largest size. A coupling is the size of eQVzz/h, for the isotope's tabulated quadrupole moment Q (Stone, IAEA, INDC(NDS)-0833, 2021). A site's number counts its element's sites in the structure's order."], "caution": "Some of these results are doubtful; see the notes after them.", "values": {"sites": {"Y1": {"Vzz_1e21_V_per_m2": -1.7, "asymmetry": 0.7}, "Y2": {"Vzz_1e21_V_per_m2": -1.04, "asymmetry": 0.65}, "Y3": {"Vzz_1e21_V_per_m2": 3.42, "asymmetry": 0.77}, "C": {"Vzz_1e21_V_per_m2": -0.56, "asymmetry": 0.48}, "Se": {"Vzz_1e21_V_per_m2": 1.57, "asymmetry": 0.96}, "S1": {"Vzz_1e21_V_per_m2": -2.33, "asymmetry": 0.49, "Vzz_axis": "towards a neighbouring Y", "isotope": "33S", "quadrupole_coupling_size_MHz": 3.91, "highest_NQR_line_MHz": 2.03}, "S2": {"Vzz_1e21_V_per_m2": 1.44, "asymmetry": 0.32, "Vzz_axis": "towards a neighbouring Y", "isotope": "33S", "quadrupole_coupling_size_MHz": 2.42, "highest_NQR_line_MHz": 1.23}}}, "structure": {"cell": {"a": 17.248, "b": 3.871, "c": 7.938, "beta": 102.57}, "sites": [["Y", "4i", 0.1459, 0, 0.0643], ["Y", "4i", 0.1578, 0, 0.5954], ["Y", "4i", 0.4984, 0, 0.2124], ["C", "2a", 0, 0, 0], ["Se", "4i", 0.3305, 0, 0.663], ["S", "2c", 0, 0, 0.5], ["S", "4i", 0.3307, 0, 0.1621]], "relaxed_in": "r²SCAN", "starting_structure": "a calculated one from the Alexandria database"}, "ground_state": {"method": "r²SCAN", "program": "dft", "energy_above_hull_meV_per_atom": 28, "magnetic_order": "none"}, "notes_on_the_results": {"notes": ["By Löwdin's projections, S1's p orbital along the axis of Vzz holds 1.60 electrons, and the two across it 1.60 each on average; S2's p orbital along the axis of Vzz holds 1.58 electrons, and the two across it 1.58 each on average. These counts move charge from anions to cations, so they compare only between sites with like neighbours, and to about 0.03 electron. In our tests an imbalance of under 0.2 electron followed the gradient poorly.", "At Y1, Y2, Y3, C and Se, a coarser mesh of k-points may change the gradient by up to a quarter, or by 0.04 × 10²¹ V/m² where it is small.", "Where the asymmetry is near 1, Vzz's sign and axis say little."]}, "run_times": {"this_property": ["r²SCAN single point with electric field gradients, 2 runs (12 atoms): 13 s (405 k-points) and 22 s (756 k-points) on 16 vCPUs (AMD EPYC).", "r²SCAN single point (12 atoms, 405 k-points): 17 s on 16 vCPUs (AMD EPYC).", "Together these used 14 vCPU-minutes."]}}